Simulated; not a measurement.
{"formula": "AgCuPSe4", "space_group": "I-4", "property": "surface energy and work function", "of": {"face": "(1 0 1)", "terminations": ["half a plane of Se, with Ag at 0.55 Å beneath it as cut", "half a plane of Se, with Se at 1.60 Å and Cu at 1.99 Å beneath it as cut"]}, "method": {"name": "r²SCAN+rVV10 on a slab", "program": "dft", "known_error": "In our r²SCAN tests, work functions were 0.2 eV too low on average and up to 0.7 (37 faces of 16 crystals), and five elements' mean surface energies within 21% of measurement; compounds' are untested."}, "notes": ["The surface stress is rough: in our test on one face of a metal, it went from 0.8 to 1.9 N/m with the mesh and the thickness.", "The cut leaves half of one plane on each side, and a face that ends in a whole plane can have very different values.", "The cut breaks 4.5 Ag–Se (2.61 Å), 1.5 Cu–Se (2.36 Å) and 1.5 P–Se (2.22 Å) bonds per nm², for the two new faces together.", "The slab's two sides differ, so its energy and stress are their means, and any pair of numbers is in the order of the terminations.", "The slab is bare and stoichiometric. A learned potential (PET-OMat) chose its cut and starting positions, from which r²SCAN+rVV10 relaxed it, with its middle held. A reconstruction may have been missed, and no other thickness was tried."], "caution": "Some of these results are doubtful; see the notes after them.", "structure": {"cell": {"a": 6.094, "c": 9.164}, "sites": [["Ag", "2a", 0, 0, 0], ["Cu", "2b", 0, 0, 0.5], ["P", "2c", 0, 0.5, 0.25], ["Se", "8g", 0.2092, 0.2585, 0.3672]], "relaxed_in": "r²SCAN+rVV10", "starting_structure": "a calculated one from the Alexandria database", "slab": {"atoms": 42, "thickness_A": 15.2, "surface_cell": {"a": 6.09, "b": 11.01, "gamma": 90.0}}}, "values": {"mean_surface_energy_J_per_m2": 0.35, "work_function_eV": [5.59, 5.36], "mean_tensile_surface_stress_averaged_over_directions_N_per_m": 0.0, "outer_atoms_move_out_from_slab_middle_A": [{"Se": 0.06}, {"Se": -0.5}]}, "ground_state": {"method": "r²SCAN+rVV10", "program": "dft", "energy_above_hull_meV_per_atom": 45, "magnetic_order": "none"}, "notes_on_the_results": {"notes": ["Relaxing forms new Se–Se bonds of 2.30 Å.", "It moves Ag atoms by up to 2.6 Å, so the values are of a face that has rearranged, and may no longer end as it was cut.", "The atoms of so soft a crystal can stay where the learned potential left them, with forces under the limit, so the outer atoms' moves are unsure.", "Another cut of this face gives 0.32 J/m², as the mean of its two sides."]}, "run_times": {"this_property": ["The learned potential PET-OMat, first guess at the structure, which DFT may not use (7 atoms): 10 s on 4 vCPUs (Intel Xeon).", "The learned potential PET-OMat, screening and relaxations of candidate slabs, 3 runs (at most 96 atoms): from 70 s (1 face) to 4.7 min (13 faces) on 16 vCPUs, summing to 7.1 min.", "r²SCAN+rVV10 relaxation in a fixed cell, 6 runs (cell with vacuum): from 57 s (21 atoms, 36 k-points, 9 steps) to 3.5 min (42 atoms, 24 k-points, 10 steps) on 16 vCPUs (AMD EPYC), summing to 12 min.", "r²SCAN+rVV10 single point, 11 runs: from 33 s (7 atoms, 1,053 k-points) to 2.0 min (42 atoms, 45 k-points, cell with vacuum) on 16 vCPUs (AMD EPYC), summing to 13 min.", "Together these used 8.7 vCPU-hours.", "These runs were for 6 cuts of its faces together."]}}